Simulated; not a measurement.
{"formula": "C12H8Cl2FeN4", "space_group": "P2_1/c", "property": "Bader charges", "method": {"name": "r²SCAN+rVV10, with Bader's analysis of the density", "program": "our DFT code", "known_error": "In our tests on over 100 crystals, our DFT code's and VASP's mean charges of an element differed by 0.01 e in the median, and by about 0.3 e at most, in perchlorates, where our DFT code's match a calculation with all the electrons."}, "notes": ["Sites are numbered by element in the order of the structure's list, and are given only where an element's atoms differ by 0.05 e or more.", "A Bader charge is not an oxidation state: in a salt it's usually smaller, and in an alloy it also counts how the atoms share the space.", "Our own script averages the atoms' charges, and gives any maximum of the density on a bond between two like atoms of a non-metal or metalloid to those atoms.", "The remaining notes are on the crystal's structure and ground state.", "Without a U, the gap in r²SCAN+rVV10 of a compound with moments on an open d shell can be several times too narrow.", "r²SCAN+rVV10 can choose the wrong magnetic order, or give one to a crystal that really has none."], "structure": {"cell": {"a": 3.539, "b": 13.544, "c": 13.088, "beta": 101.47}, "sites": [["Fe", "2a", 0, 0, 0], ["C", "4e", 0.0255, 0.161, 0.3641], ["C", "4e", 0.0917, 0.2225, 0.0061], ["C", "4e", 0.1283, 0.1814, 0.4709], ["C", "4e", 0.1086, 0.7391, 0.2014], ["C", "4e", 0.1289, 0.6669, 0.6611], ["C", "4e", 0.2807, 0.1085, 0.5459], ["N", "4e", 0.0291, 0.6476, 0.5583], ["N", "4e", 0.4154, 0.0525, 0.6095], ["H", "4e", 0.0504, 0.0871, 0.3348], ["H", "4e", 0.17, 0.2048, 0.0883], ["H", "4e", 0.1983, 0.7268, 0.2844], ["H", "4e", 0.2274, 0.6046, 0.7112], ["Cl", "4e", 0.3976, 0.5428, 0.3737]], "relaxed_in": "r²SCAN+rVV10", "starting_structure": "a measured one from the Crystallography Open Database"}, "values": {"mean_charges_e": {"Fe": 1.41, "C": 0.35, "N": -1.3, "H": 0.12, "Cl": -0.69}, "charges_of_unlike_sites_e": {"C1": 0.01, "C2": 0.58, "C3": 0.08, "C4": 0.0, "C5": 0.51, "C6": 0.94, "N1": -1.34, "N2": -1.26, "H1": 0.15, "H2": 0.1, "H3": 0.08, "H4": 0.14}, "mean_basin_volumes_Å3": {"Fe": 10.0, "C": 10.2, "N": 17.5, "H": 5.9, "Cl": 28.4}}, "ground_state": {"method": "r²SCAN+rVV10", "program": "our DFT code", "energy_above_hull_meV_per_atom": 283, "magnetic_order": "antiferromagnetic"}, "notes_on_the_results": {"notes": ["The remaining notes are on the crystal's structure and ground state.", "Its volume ends 6% smaller than in the measured structure from which it began. The calculation leaves out thermal and zero-point expansion.", "An atom of Fe has a shortest bond of 2.14 Å, against 2.28 in the starting structure."]}, "run_times": {"this_property": ["Our DFT code, r²SCAN+rVV10 single point with Bader charges (108 atoms, 45 k-points, spin-polarised): 5.5 min on 16 vCPUs (AMD EPYC)."]}}